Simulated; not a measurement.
{"formula": "Bi2TeSe2", "space_group": "R-3m", "property": "point defect", "of": {"defect": "Te on Bi's site"}, "method": {"name": "r²SCAN+rVV10 supercell at one k-point, searched from several starting structures in PBEsol, corrected for its size, and set against HSE06's band edges", "program": "VASP 6.6.1, with our DFT code for the band edges and the permittivity, and pydefect 0.10.1 for the correction", "known_error": "This sort of defect wasn't checked systematically, but donors' levels deeper than 0.1 eV were 0.4 eV from measured ones on average, and anion vacancies' 0.6 eV; formation energies were 0.5 eV off for Schottky and Frenkel pairs, nearly all in halides, and a like calculation of neutral oxygen vacancies was 0.8 eV off."}, "notes": ["Charges from +1 to −1 were calculated, in a supercell of 50 atoms whose images lie 11.2 Å apart. There, at one mean-value k-point, away from Γ, VASP relaxed ten defect structures with PBEsol, and then, with r²SCAN+rVV10, the best at each charge that the defect held. A relaxation stops, often at its first step in the second functional, once it is predicted to gain under 4 meV more in the first or 8 meV in the second, and that gain is counted. One that runs out of steps may have up to 50 meV left. The size correction (after Kumagai and Oba) uses a static permittivity of 16 to 104 by axis.", "The remaining notes are on the crystal's structure and ground state.", "The ground state's two gaps alone don't show whether spin–orbit coupling has inverted the bands.", "Without spin–orbit coupling, the gap in r²SCAN+rVV10 of a compound of Pb, Bi or Po can be far wider than the real one, as it is in PbTe and Bi₂Te₃.", "With spin–orbit coupling a gap in r²SCAN+rVV10 is usually too narrow, unless the bands are inverted, so it needn't be nearer the real one than the gap without."], "caution": "Some of these results are doubtful; see the notes after them.", "values": {"host_band_gap_eV": 1.19, "stable_charges": [1, -1], "transition_levels": [{"charges": "+1/-1", "above_valence_band_eV": 0.77, "below_conduction_band_eV": 0.43}], "formation_energy_with_fermi_level_at_valence_band_top_eV": {"+1": -0.04, "0": 0.92, "-1": 1.49}, "formation_energy_with_fermi_level_in_mid_gap_eV": 0.56, "growth_for_these_energies": {"favours_the_defect": "most", "chemical_potentials_from_elements_at_0_K_eV": {"Te": 0.0, "Bi": -0.74}, "in_equilibrium_with": ["the phases into which the crystal would decompose, in its place", "elemental Te", "solid Bi₂Se₃ from the Materials Project"]}, "opposite_growth": {"chemical_potentials_from_elements_at_0_K_eV": {"Te": -0.49, "Bi": 0.0}, "in_equilibrium_with": ["the phases into which the crystal would decompose, in its place", "elemental Bi", "solid Bi₂Se₃ from the Materials Project"], "adds_to_formation_energy_eV": 1.23}, "capture_of_a_carrier": {"charge_before": 0, "captures": "electron", "zero_phonon_line_eV": 0.62, "relaxation_energy_eV": 0.57, "mean_phonon_energy_meV": 9, "huang_rhys_factor": 62.4, "classical_barrier_to_nonradiative_capture_eV": 0.0, "emission_peak_if_radiative_eV": null, "emission_width_at_300_K_eV": null}}, "structure": {"cell": {"a": 4.236, "c": 29.873}, "sites": [["Bi", "6c", 0, 0, 0.4043], ["Te", "3a", 0, 0, 0], ["Se", "6c", 0, 0, 0.2122]], "relaxed_in": "r²SCAN+rVV10", "starting_structure": "a calculated one from the Materials Project"}, "ground_state": {"method": "r²SCAN+rVV10", "program": "our DFT code", "energy_above_hull_meV_per_atom": 41, "magnetic_order": "none"}, "notes_on_the_results": {"notes": ["Aligned by the mean electrostatic potential, HSE06's valence-band top lies 0.18 eV below r²SCAN+rVV10's, and its conduction-band bottom 0.03 eV above r²SCAN+rVV10's, whose gap is 0.98 eV with the supercell's settings. These values leave out spin–orbit coupling, which narrows the ground state's gap by 0.92 eV. Unless it is said below, a deep level stays put while those edges move, so its depth changes by that edge's shift.", "The level (+1/−1) takes more than one electron at once (negative U), and there the charge 0 lies 0.19 eV higher.", "At a charge of +1, it has 3 Se at 2.74 to 2.77 Å and 3 Te at 3.13 Å, where Bi had 3 Se at 2.87 Å and 3 Te at 3.24 Å. At a charge of −1, it has 3 Se at 2.74 to 2.77 Å, where Bi had 3 Se at 2.87 Å and 3 Te at 3.24 Å, and lies 1.3 Å off the site.", "These energies put the crystal 41 meV per atom above its competing phases of other formulas, so it is taken as level with them, which narrows the chemical potentials' range or fixes them.", "At a charge of 0 the defect can capture an electron from the conduction-band bottom, which frees 0.62 eV. The atoms then move, by 16.6 amu^½ Å in mass-weighted distance, and give 0.57 eV to phonons, so the emission peaks at 0.05 eV. Of that relaxation, 0.07 eV is the correction for the cell's size, mostly for the ions' polarisation beyond it. The motion and its forces are only those within the cell. By the forces that set off that motion, the phonons' mean energy is 9 meV, and so the Huang–Rhys factor is 62. That makes the band 0.17 eV wide at half its height in the cold, and 0.41 eV at 300 K. The two states' parabolas cross 0.00 eV up, which is the classical barrier to capture without light. Any error in HSE06's gap passes into these energies. This capture is at the level (0/−1), 0.58 eV above the valence-band top and 0.62 eV below the conduction-band bottom. That isn't among the levels above, since the state at a charge of 0 misses being stable by 0.19 eV where it comes nearest. In that state, with one unpaired electron and 59% of the atoms' spin on one Te and one Se, it has 3 Se at 2.68 to 3.20 Å and 3 Te at 3.19 to 3.26 Å, where Bi had 3 Se at 2.87 Å and 3 Te at 3.24 Å. Stiff modes rule the phonons' mean energy, so the Huang–Rhys factor is a lower bound. By these energies so much of what the capture frees goes to phonons that it would hardly give light, so its peak and width are only for information. In our tests in GaN, this method's emission peaks were 0.15 to 0.9 eV too low.", "With the Fermi level less than 0.04 eV above the valence-band top its energy is below zero, so it would form until it had pushed the Fermi level back.", "Places off the site weren't searched at a charge of +1, and so small an ion may lie lower at one. Only the nearest neighbours are listed, so longer bonds may be left out.", "The remaining notes are on the crystal's structure and ground state.", "Another structure of this formula, one from the Materials Project in space group R3m, lies 40 meV per atom below the crystal."]}, "run_times": {"this_property": ["Our DFT code, r²SCAN single point, 2 runs (5 atoms): 6 s (81 k-points) and 6 s (338 k-points) on 4 vCPUs (Intel Xeon).", "Our DFT code, r²SCAN single point with band energies, 4 runs (5 atoms): from 5 s (121 k-points, bands at 4 k-points) to 8 s (81 k-points, bands at 59 k-points) on 4 vCPUs, summing to 26 s.", "Our DFT code, HSE06 single point with band energies (5 atoms, 100 k-points, bands at 7 k-points): 65 s on 16 vCPUs (AMD EPYC).", "Our DFT code, r²SCAN DFPT Γ-point phonons, permittivity and Born charges with their ground state (5 atoms, 200 k-points, 1,350-point k-mesh for the density and further k-points of its own for the field's response): 44 s on 16 vCPUs (AMD EPYC).", "pydefect, finite-size charge corrections, 11 runs: 2 to 3 s each on 4 vCPUs, summing to 24 s.", "Its runs, timed or not, include those on the perfect crystal, and any on an element, but not those behind its hull of competing phases."]}}